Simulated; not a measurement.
{"formula": "BaY2NiO5", "space_group": "Immm", "property": "surface energy and band edges", "of": {"face": "(1 0 0)", "termination": "BaY2NiO5, with BaY2NiO5 at 1.89 Å beneath it as cut"}, "method": {"name": "r²SCAN+U (U = 2.4 eV on Ni) on a slab, with HSE06 for the band edges that are marked so", "program": "dft", "known_error": "Magnets with a gap are untested, and on ten faces of other crystals ionisation energies were on average 0.8 eV too low in r²SCAN and 0.4 eV off in HSE06, and up to 1.7 and 1.1 too low. No slab in those tests had a U."}, "notes": ["The slab was started in the crystal's magnetic order, and no other was tried at the face.", "The band edges are the crystal's own, and leave out the face's states in the gap.", "The moments are sizes, for each element's outermost atoms, however deep those lie. Each is within a sphere whose radius is about 0.4 of its atom's shortest bond, so a change in that bond at the face changes the value by that alone.", "The cut breaks 12.2 Ba–O (2.94 Å), 12.2 Y–O (2.42 Å) and 3.1 Ni–O (1.89 Å) bonds per nm², for the two new faces together.", "With a U, the d or f electrons at a face may have several states, and no other was sought.", "The slab is bare and stoichiometric. A learned potential (PET-OMat) chose its cut and starting positions, from which r²SCAN+U relaxed it, with its middle held. A reconstruction may have been missed.", "The remaining notes are on the crystal's structure and ground state.", "A real form can lie above another if it is made at high pressure or temperature. DFT can also misrank two forms, as r²SCAN puts rutile above anatase, and hcp Co above bcc.", "In our tests on oxides of divalent Mn or Ni, the gap in r²SCAN with a U was mostly too narrow, by up to 1.8 eV.", "r²SCAN+U can choose the wrong magnetic order, or give one to a crystal that really has none."], "caution": "Some of these results are doubtful; see the notes after them.", "values": {"surface_energy_J_per_m2": 1.34, "ionisation_energy_eV": 4.0, "electron_affinity_eV": 1.28, "ionisation_energy_hse06_eV": 4.56, "electron_affinity_hse06_eV": 0.91, "gap_at_face_eV": 2.57, "empty_surface_states_below_conduction_bottom_eV": 0.15, "tensile_surface_stress_averaged_over_directions_N_per_m": 1.1, "outer_atoms_move_out_from_slab_middle_A": {"O": {"least": -0.2, "greatest": 0.29}, "Y": -0.17, "Ni": 0.01, "Ba": -0.32}, "moment_within_spheres_of_topmost_atoms_μB": {"Ni": 1.61}, "their_moment_within_spheres_in_the_crystal_μB": {"Ni": 1.61}}, "structure": {"cell": {"a": 3.772, "b": 5.761, "c": 11.346}, "sites": [["Ba", "2a", 0, 0, 0], ["Y", "4j", 0.5, 0, 0.297], ["Ni", "2c", 0.5, 0.5, 0], ["O", "2d", 0.5, 0, 0.5], ["O", "8l", 0, 0.2404, 0.3508]], "relaxed_in": "r²SCAN+U (U = 2.4 eV on Ni)", "starting_structure": "a measured one from the Crystallography Open Database", "slab": {"atoms": 162, "thickness_A": 17.0, "surface_cell": {"a": 5.76, "b": 22.69, "gamma": 90.0}}}, "ground_state": {"method": "r²SCAN+U", "program": "dft", "energy_above_hull_meV_per_atom": 9, "magnetic_order": "antiferromagnetic"}, "notes_on_the_results": {"notes": ["The lowest of the face's empty states lies only 1.43 eV under the vacuum level, and so may reach well outside the face.", "The remaining notes are on the crystal's structure and ground state.", "The crystal lies 9 meV per atom above another structure of this formula, one built by analogy with a form of BaY₂CoO₅, in space group Pnma."]}, "run_times": {"this_property": ["The learned potential PET-OMat, first guess at the structure, which DFT may not use (18 atoms): 11 s on 4 vCPUs (AMD EPYC).", "The learned potential PET-OMat, screening and relaxations of candidate slabs, 5 runs: from 8 s (at most 96 atoms) to 5.6 min (at most 96 atoms, 11 faces) on 16 vCPUs, summing to 13 min.", "r²SCAN+U relaxation in a fixed cell, 6 runs (spin-polarised, cell with vacuum): from 47 s (36 atoms, 9 k-points, 6 steps) to 2.9 min (162 atoms, 3 k-points, 7 steps) on 16 vCPUs (AMD EPYC), summing to 10 min.", "r²SCAN+U single point, 11 runs (spin-polarised): from 19 s (36 atoms, 4 k-points, cell with vacuum) to 2.6 min (162 atoms, 4 k-points, cell with vacuum) on 16 vCPUs (AMD EPYC), summing to 9.6 min.", "r²SCAN+U single point (18 atoms, 60 k-points, spin-polarised): 32 s on 4 vCPUs (AMD EPYC).", "r²SCAN+U single point with band energies, 3 runs (spin-polarised, cell with vacuum): from 1.9 min (54 atoms, 12 k-points, bands at 20 k-points) to 7.0 min (162 atoms, 4 k-points, bands at 13 k-points) on 16 vCPUs, summing to 13 min.", "r²SCAN+U single point with band energies (18 atoms, 30 k-points, bands at 1 k-point, spin-polarised): 17 s on 4 vCPUs (AMD EPYC).", "HSE06 single point with band energies (18 atoms, 30 k-points, bands at 2 k-points, spin-polarised): 33 s on 16 vCPUs (AMD EPYC).", "HSE06 single point, 3 runs (spin-polarised, cell with vacuum): from 99 s (36 atoms, 4 k-points) to 10 min (108 atoms, 3 k-points) on 16 vCPUs (AMD EPYC), summing to 17 min.", "Together these used 17 vCPU-hours.", "These runs were for 3 cuts of its faces together."]}}